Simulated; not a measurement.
{"step": "WF6* + AlH3* → WF5* + AlH3F*", "face": "W(110)", "about": "Part of a network of reactions for the thermal atomic layer deposition of W on itself. The slab was cut from the crystal at rev-vdW-DF2's lattice (a = 3.172 Å), and is 6.7 Å thick, with its lowest 50% of atoms held. In rev-vdW-DF2's tests of this slab with Cl, CO and an adatom, a finer k-mesh than the energies' moved an energy of adsorption by up to 0.04 eV (2.1%), a wider cell (where the site was the same) by 0.010 eV (0.5%), and more held layers by 0.02 eV (0.8%), where the percentages are of those energies' mean size.", "method": "Plane-wave PAW DFT in our DFT code. rev-vdW-DF2 made the structures and vibrations, from starts that learned potentials proposed, and r²SCAN+rVV10, optB88-vdW and RPBE are single points on those structures. optB88-vdW is close kin to rev-vdW-DF2, so their agreement shows little, and RPBE has no dispersion, so it binds large fragments too weakly. A star marks what is adsorbed. Each fragment is alone in its cell on a clean face, where a film that grows is crowded and rough. Energies are electronic, with no zero-point energy unless they say so. The slab is W64, with its lowest 32 atoms held, in a cell of 1.14 nm² by 25 Å, with a dipole correction. Its k-mesh is 3×3 for structures and 3×3 for energies, which are extrapolated from a Gaussian smearing of 0.2 eV. Each energy had a search for lower electronic states. rev-vdW-DF2's also tested for a magnet, and the other methods have spin only where it found one. Wavenumbers are with the slab held still, so by the reduced mass the stretch of a bond to one of its atoms is too low, by up to about half where that atom is much the lighter. Reactants and products are each at their lowest found, and apart, from runs that aren't among those timed here. For a metal complex that any cycle doses, a whole silane, H2, O2, O3 and N2O, that is only among the forms in which it lands from the gas. Atoms count as bonded within 1.22 times the sum of their covalent radii plus 0.1 Å, and hollows of different stacking aren't told apart.", "search": "The learned potential PET-MAD began 36 scans and 80 guesses with the bonds half made, and refined the lowest. Another learned potential climbed from 32 copies of the lowest tops. DFT tried 1 of the lowest paths, and a lower one may exist. Moves between sites and conformers are taken to be faster than the step. One calculator jumped between all these structures, which is the likely cause of any warning on its trajectory's energy.", "known_errors": ["Against 15 barriers of small molecules on Ru, Rh, Ir and NiAl, derived from measurements (three are those of functionals that match molecular beams, one of them RPBE), the mean absolute error was 0.41 eV (46% of the mean size) in rev-vdW-DF2, 0.50 (55%) in r²SCAN+rVV10, 0.35 (39%) in optB88-vdW and 0.16 (18%) in RPBE. On average rev-vdW-DF2 put the 7 from the gas 0.56 eV (77%) too low, the 5 splittings on the surface 0.29 eV (31%) too low and the 3 recombinations 0.28 eV (22%) too high. In rev-vdW-DF2, 29 differences between them of over 0.2 eV (0.87 on average) were 58% off, and 86% had the right sign. So rev-vdW-DF2 missed our pass mark (0.2 eV and 25%, with differences under 50% off and 85% right in sign). RPBE met it. Trends between faces are barely tested. No measured case had a halogen, a precursor or a large ligand, or was on Mo or a silicide.", "In all 26 whole reactions that were checked against tabulated enthalpies (of metal halides, carbonyls and RuO₄), all four methods put the way from the gaseous precursor to the film too far uphill, by a mean 1.6 to 1.9 eV a molecule (47% to 57% of the mean size). Their spread doesn't show this error, and how it's shared among the steps is unknown.", "A random 162 steps were searched again on PET-MAD alone, about three times as hard and from another seed. In rev-vdW-DF2 its top was over 0.1 eV lower (about 14% of a typical barrier) in 24, and that much higher in 11. Only 10 of the lower ones were converged saddles that lead to the products, and those were at most 0.5 eV lower.", "As a test of the program alone, VASP made r²SCAN+rVV10 single points on the same structures for 1099 steps of smaller fragments without spin. Its barriers differed from our DFT code's by a mean 0.004 eV (0.6% of their mean size), and by at most 0.03."], "outcome": "On the lowest proposed path DFT couldn't converge this step's saddle, so the barrier is only an estimate, which may be too high or too low. The top is no stationary point: DFT relaxed it with its reacting coordinates held where PET-MAD's path was highest, and with springs on any other bond within the adsorbate that was about to part. Its distances from the slab were held too, as a first relaxation slid away from that point or was otherwise unsound. ", "reaction_energy_eV": {"rev-vdW-DF2": -2.95, "r²SCAN+rVV10": -3.14, "optB88-vdW": -2.8, "RPBE": -2.58, "range": "0.56 eV, 20% of their mean size (0.34 eV without RPBE)", "signs": "agree"}, "in_rev-vdW-DF2": {"apart": {"WF6*": "F to 1 W (×3)", "AlH3*": "Al to 3 W; H to 1 W (×2)", "AlH3F*": "Al to 3 W; H to 1 W (×3)", "WF5*": "W to 4 W; F to 1 W (×4)"}, "at_the_top": {"bonds_to_the_slab_Å": {"F3–W(s)": [2.3], "F5–W(s)": [2.18], "F7–W(s)": [2.19], "Al8–W(s)": [2.64, 2.67, 2.78], "H9–W(s)": [1.82], "H10–W(s)": [1.82]}, "own_bonds_Å": {"W1–F2": 1.87, "W1–F3": 1.95, "W1–F4": 1.85, "W1–F5": 2.01, "W1–F6": 1.86, "W1–F7": 2.02, "Al8–H9": 1.79, "Al8–H10": 1.86, "Al8–H11": 1.58}, "bader_charge_e": -0.98, "bader_charges_e": {"W1": 2.9, "F2": -0.58, "F3": -0.69, "F4": -0.57, "F5": -0.72, "F6": -0.57, "F7": -0.72, "Al8": 1.81}, "work_function_eV": {"clean": 5.02, "with_it": 5.54}, "d_band_centre_of_the_bonded_atoms_when_clean_eV": 0.0, "moment_of_the_cell_μB": 0.86, "largest_move_of_a_slab_atom_Å": 0.1, "wavenumbers_cm-1": "94i 35 38 66 79 112 127 143 147 171 178 179 207 226 234 290 306 327 356 403 404 424 454 470 492 618 646 669 876 1113 1555 1574 1897", "structure_Å": "W1 0.00 0.00 3.34; F2 0.01 1.47 4.50; F3 1.48 0.76 2.31; F4 -1.56 -0.76 3.98; F5 -1.17 1.21 2.23; F6 1.21 -0.87 4.46; F7 0.20 -1.67 2.23; Al8 3.94 5.17 2.13; H9 3.35 3.49 1.88; H10 2.41 6.19 1.90; H11 4.34 5.30 3.66; W(s) 1.70 1.02 0.04; W(s) -1.08 1.03 0.06; W(s) -0.16 -1.58 0.07; W(s) 5.37 6.21 -0.02; W(s) 3.52 3.57 0.07; W(s) 2.59 6.23 0.09"}}, "notes": ["WF6* is taken as it lands from the gas, with no full bond from its W to the slab. A form with one may be much lower, and may be the one in which it lands on another face."], "run_times": ["a search for a fragment's poses with the learned potential PET-MAD (71 atoms): 492 s on 16 vCPUs (AMD EPYC).", "a search for a step's saddles with the learned potential PET-MAD (75 atoms): 1,432 s on 16 vCPUs (AMD EPYC).", "rev-vdW-DF2 search for a saddle and its ends in our DFT code, with the learned potential PET-MAD choosing the steps (75 atoms): 24,596 s on 16 vCPUs (Intel Xeon).", "rev-vdW-DF2 relaxation of a slab in our DFT code (64 atoms): 78 s on 16 vCPUs (Intel Xeon).", "rev-vdW-DF2 single point on a slab in our DFT code, with a search for lower electronic states, 3 runs (64 to 75 atoms): 122 to 1,097 s each on 16 vCPUs (AMD EPYC, Intel Xeon).", "r²SCAN+rVV10 single point on a slab in our DFT code, with a search for lower electronic states, 2 runs (64 to 75 atoms): 151 to 1,444 s each on 16 vCPUs (AMD EPYC, Intel Xeon).", "optB88-vdW single point on a slab in our DFT code, with a search for lower electronic states, 2 runs (64 to 75 atoms): 45 to 271 s each on 16 vCPUs (AMD EPYC).", "RPBE single point on a slab in our DFT code, with a search for lower electronic states, 2 runs (64 to 75 atoms): 29 to 288 s each on 16 vCPUs (AMD EPYC).", "searches for saddles and their ends with a learned potential, and not DFT (75 atoms): 29 s on one shared H100.", "rev-vdW-DF2 relaxation of a held top in our DFT code, with the learned potential PET-MAD choosing the steps (75 atoms): 589 s on 16 vCPUs (Intel Xeon).", "rev-vdW-DF2 force constants of an adsorbate by finite differences in our DFT code, 2 runs (75 atoms): 1,791 to 1,934 s each on 16 vCPUs (AMD EPYC)."]}